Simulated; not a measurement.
{"formula": "CaZr4Rh5", "space_group": "P4/mmm", "property": "electric field gradients and quadrupole couplings", "method": {"name": "r²SCAN", "program": "dft", "known_error": "In our tests on 74 crystals, 83 quadrupole couplings of various elements lay typically 10% from the measured ones, and within 25% four times in five, though small ones can be far off."}, "notes": ["The gradients are for atoms at rest. Vzz is the tensor's principal value of largest size. A coupling is the size of eQVzz/h, for the isotope's tabulated quadrupole moment Q (Stone, IAEA, INDC(NDS)-0833, 2021). A site's number counts its element's sites in the structure's order."], "structure": {"cell": {"a": 3.276, "c": 17.118}, "sites": [["Ca", "1a", 0, 0, 0], ["Zr", "2g", 0, 0, 0.2078], ["Zr", "2g", 0, 0, 0.4039], ["Rh", "1d", 0.5, 0.5, 0.5], ["Rh", "2h", 0.5, 0.5, 0.1265], ["Rh", "2h", 0.5, 0.5, 0.3099]], "relaxed_in": "r²SCAN", "starting_structure": "a calculated one from the Alexandria database"}, "values": {"sites": {"Ca": {"Vzz_1e21_V_per_m2": -2.98, "asymmetry": 0.0, "Vzz_axis": "along c", "isotope": "43Ca", "quadrupole_coupling_size_MHz": 2.94, "highest_NQR_line_MHz": 0.63}, "Zr1": {"Vzz_1e21_V_per_m2": 0.58, "asymmetry": 0.0, "isotope": "91Zr", "quadrupole_coupling_size_MHz": 2.49, "highest_NQR_line_MHz": 0.746}, "Zr2": {"Vzz_1e21_V_per_m2": 0.38, "asymmetry": 0.0, "isotope": "91Zr", "quadrupole_coupling_size_MHz": 1.63, "highest_NQR_line_MHz": 0.488}, "Rh1": {"Vzz_1e21_V_per_m2": -0.82, "asymmetry": 0.0}, "Rh2": {"Vzz_1e21_V_per_m2": -3.91, "asymmetry": 0.0}, "Rh3": {"Vzz_1e21_V_per_m2": -1.07, "asymmetry": 0.0}}}, "ground_state": {"method": "r²SCAN", "program": "dft", "energy_above_hull_meV_per_atom": 29, "magnetic_order": "none"}, "notes_on_the_results": {"notes": ["At Zr1, Zr2, Rh1, Rh2 and Rh3, a coarser mesh of k-points may change the gradient by up to a quarter, or by 0.04 × 10²¹ V/m² where it is small."]}, "run_times": {"this_property": ["r²SCAN single point with electric field gradients (10 atoms, 2,166 k-points): 15 s on 16 vCPUs (AMD EPYC).", "r²SCAN single point with electric field gradients (10 atoms, 1,024 k-points): 33 s on 4 vCPUs (AMD EPYC).", "Together these used 6.2 vCPU-minutes."]}}